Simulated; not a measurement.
{"step": "BHCl2* → BHCl* + Cl*", "face": "Co(0001)", "about": "Part of a network of reactions for the thermal atomic layer deposition of Co on itself. The slab was cut from the crystal at rev-vdW-DF2's lattice (a = 2.478, c = 4.003 Å), and is 6.0 Å thick, with its lowest 50% of atoms held. It's a magnet in rev-vdW-DF2, with up to 1.7 μB on an atom, and the learned potentials that proposed its structures take no spin. In rev-vdW-DF2's tests of this slab with Cl, CO and an adatom, a finer k-mesh than the energies' moved an energy of adsorption by up to 0.02 eV (1.2%), a wider cell (where the site was the same) by 0.01 eV (0.7%), and more held layers by 0.02 eV (0.9%), where the percentages are of those energies' mean size. r²SCAN+rVV10 makes the clean slab a stronger magnet than rev-vdW-DF2 does (1.80 μB an atom against 1.67), and can stand apart on it: counted from CH₄ and H₂, it puts a C atom 0.67 eV higher, against at most 0.13 on the pure metals without spin.", "method": "Plane-wave PAW DFT in our DFT code. rev-vdW-DF2 made the structures and vibrations, from starts that learned potentials proposed, and r²SCAN+rVV10, optB88-vdW and RPBE are single points on those structures. optB88-vdW is close kin to rev-vdW-DF2, so their agreement shows little, and RPBE has no dispersion, so it binds large fragments too weakly. A star marks what is adsorbed. Each fragment is alone in its cell on a clean face, where a film that grows is crowded and rough. Energies are electronic, with no zero-point energy unless they say so. The slab is Co64, with its lowest 32 atoms held, in a cell of 0.85 nm² by 22.5 Å, with a dipole correction. Its k-mesh is 2×2 shifted for structures and 3×3 shifted for energies, which are extrapolated from a Gaussian smearing of 0.2 eV. Each energy had a search for lower electronic states. rev-vdW-DF2's also tested for a magnet, and the other methods have spin only where it found one. Wavenumbers are with the slab held still, so by the reduced mass the stretch of a bond to one of its atoms is too low, by up to about half where that atom is much the lighter. Reactants and products are each at their lowest found, and apart, from runs that aren't among those timed here. Free molecules and solids were relaxed in rev-vdW-DF2 too, in cells and meshes of their own, and each method has one cutoff for them and the slab. Atoms count as bonded within 1.22 times the sum of their covalent radii plus 0.1 Å, and hollows of different stacking aren't told apart.", "search": "The learned potential PET-MAD began 18 scans and 40 guesses with the bonds half made, and refined the lowest, which it also tried at 24 other places. Another learned potential climbed from 32 copies of the lowest tops. DFT tried 2 of the lowest paths, and a lower one may exist. Moves between sites and conformers are taken to be faster than the step. One calculator jumped between all these structures, which is the likely cause of any warning on its trajectory's energy.", "known_errors": ["Against 15 barriers of small molecules on Ru, Rh, Ir and NiAl, derived from measurements (three are those of functionals that match molecular beams, one of them RPBE), the mean absolute error was 0.41 eV (46% of the mean size) in rev-vdW-DF2, 0.50 (55%) in r²SCAN+rVV10, 0.35 (39%) in optB88-vdW and 0.16 (18%) in RPBE. On average rev-vdW-DF2 put the 7 from the gas 0.56 eV (77%) too low, the 5 splittings on the surface 0.29 eV (31%) too low and the 3 recombinations 0.28 eV (22%) too high. In rev-vdW-DF2, 29 differences between them of over 0.2 eV (0.87 on average) were 58% off, and 86% had the right sign. So rev-vdW-DF2 missed our pass mark (0.2 eV and 25%, with differences under 50% off and 85% right in sign). RPBE met it. Trends between faces are barely tested. No measured case had a halogen, a precursor or a large ligand, or was on Mo or a silicide.", "A random 162 steps were searched again on PET-MAD alone, about three times as hard and from another seed. In rev-vdW-DF2 its top was over 0.1 eV lower (about 14% of a typical barrier) in 24, and that much higher in 11. Only 10 of the lower ones were converged saddles that lead to the products, and those were at most 0.5 eV lower.", "As a test of the program alone, VASP made r²SCAN+rVV10 single points on the same structures for 1099 steps of smaller fragments without spin. Its barriers differed from our DFT code's by a mean 0.004 eV (0.6% of their mean size), and by at most 0.03."], "outcome": "The top is a saddle that was converged on DFT's forces, with a negative curvature along its mode. DFT relaxations from its two sides gave the structures before and after it. Those could stop at 0.05 eV/Å, so either may be a shelf and no true minimum.", "top_above_the_reactants_eV": {"rev-vdW-DF2": 0.11, "r²SCAN+rVV10": 0.1, "optB88-vdW": 0.12, "RPBE": 0.16, "range": "0.06 eV, 49% of their mean size (0.02 eV without RPBE)"}, "top_above_the_free_molecule_eV": {"rev-vdW-DF2": -1.55, "r²SCAN+rVV10": -1.79, "optB88-vdW": -1.43, "RPBE": -0.39, "range": "1.40 eV, 109% of their mean size (0.36 eV without RPBE)", "signs": "agree"}, "reaction_energy_eV": {"rev-vdW-DF2": -0.56, "r²SCAN+rVV10": -0.49, "optB88-vdW": -0.55, "RPBE": -0.61, "range": "0.12 eV, 22% of their mean size (0.07 eV without RPBE)", "signs": "agree"}, "rates": {"about": "By transition-state theory, at kT/h over the highest in free energy of the top and the two sides, with no tunnelling, diffusion or count of equivalent paths. Where two fragments meet, a constant is per site, and is to be multiplied by both coverages. The adsorbate's atoms vibrate harmonically on a rigid slab, with imaginary modes and those under 50 cm⁻¹ raised to that, which understates the entropy of what is loosely bound.", "°C": [200, 300, 400], "forward": {"rev-vdW-DF2_zero_point_change_to_the_top_eV": -0.02, "rev-vdW-DF2_prefactor_over_the_top_at_300_°C_per_s": "5.4e+12", "log10_rate_constant_per_s": {"rev-vdW-DF2": [11.7, 11.9, 12.1], "r²SCAN+rVV10": [11.9, 12.1, 12.2], "optB88-vdW": [11.6, 11.8, 12.0], "RPBE": [11.2, 11.5, 11.7], "range": [0.7, 0.6, 0.5], "range_without_RPBE": [0.3, 0.3, 0.2]}}, "backward": {"rev-vdW-DF2_zero_point_change_to_the_top_eV": 0.02, "rev-vdW-DF2_prefactor_over_the_top_at_300_°C_per_s": "2.2e+12", "log10_rate_constant_per_s": {"rev-vdW-DF2": [5.1, 6.3, 7.2], "r²SCAN+rVV10": [5.9, 7.0, 7.8], "optB88-vdW": [5.0, 6.3, 7.2], "RPBE": [3.9, 5.4, 6.4], "range": [2.0, 1.6, 1.4], "range_without_RPBE": [0.9, 0.7, 0.6]}}, "from_the_gas": {"about": "Of an ideal gas that is trapped at every collision, and then either leaves or takes this step, on 15 sites a nm².", "collisions_per_site_and_s_at_10_Pa": [8900.0, 8100.0, 7400.0], "log10_chance_per_collision": {"rev-vdW-DF2": [0.0, 0.0, 0.0], "r²SCAN+rVV10": [0.0, 0.0, 0.0], "optB88-vdW": [0.0, 0.0, 0.0], "RPBE": [-0.4, -0.9, -1.2], "range": [0.4, 0.9, 1.2], "range_without_RPBE": [0.0, 0.0, 0.0]}}}, "in_rev-vdW-DF2": {"apart": {"BHCl2*": "Cl to 1 Co (×2); B to 3 Co; H to 1 Co", "BHCl*": "B to 3 Co; H to 1 Co", "Cl*": "Cl to 3 Co"}, "along_the_path": {"before": {"eV_against_the_top_on_the_structures_mesh": -0.08, "parting_Cl1–B2_Å": 1.89, "bonded": "Cl to 1 Co (×2); B to 3 Co; H to 1 Co"}, "top": {"eV_against_the_top_on_the_structures_mesh": 0.0, "parting_Cl1–B2_Å": 2.1, "bonded": "Cl to 1 Co (×2); B to 3 Co; H to 1 Co"}, "after": {"eV_against_the_top_on_the_structures_mesh": -0.63, "parting_Cl1–B2_Å": 3.78, "bonded": "Cl to 3 Co; B to 3 Co; H to 1 Co"}}, "at_the_top": {"bonds_to_the_slab_Å": {"Cl1–Co(s)": [2.34], "B2–Co(s)": [1.99, 2.09, 2.2], "H3–Co(s)": [1.67], "Cl4–Co(s)": [2.56]}, "own_bonds_Å": {"Cl1–B2": 2.1, "B2–H3": 1.31, "B2–Cl4": 1.82}, "bader_charge_e": -0.58, "bader_charges_e": {"Cl1": -0.49, "B2": 0.96, "H3": -0.42, "Cl4": -0.63}, "work_function_eV": {"clean": 5.21, "with_it": 5.0}, "d_band_centre_of_the_bonded_atoms_when_clean_eV": -1.39, "moment_of_the_cell_μB": {"clean": 106.89, "with_it": 105.92}, "largest_move_of_a_slab_atom_Å": 0.09, "wavenumbers_cm-1": "133i 56 77 112 149 217 309 399 696 732 1228 1816", "structure_Å": "Cl1 0.00 0.00 2.15; B2 -1.28 1.54 1.53; H3 -2.44 0.95 1.70; Cl4 -1.10 2.98 2.63; Co(s) 0.09 1.02 0.05; Co(s) -2.48 1.00 0.04; Co(s) -1.17 3.19 0.08"}}, "notes": ["No barrier was sought between the gas and its adsorbed state."], "run_times": ["a search for a fragment's poses with the learned potential PET-MAD (68 atoms): 434 s on 16 vCPUs (AMD EPYC).", "a search for a step's saddles with the learned potential PET-MAD (68 atoms): 874 s on 16 vCPUs (AMD EPYC).", "rev-vdW-DF2 search for a saddle and its ends in our DFT code, with the learned potential PET-MAD choosing the steps, 2 runs (68 atoms): 1,127 to 1,736 s each on 16 vCPUs (Intel Xeon).", "rev-vdW-DF2 relaxation of a slab in our DFT code (64 atoms): 82 s on 16 vCPUs (Intel Xeon).", "rev-vdW-DF2 single point on a slab in our DFT code, with a search for lower electronic states, 3 runs (64 to 68 atoms): 138 to 294 s each on 16 vCPUs (Intel Xeon).", "r²SCAN+rVV10 single point on a slab in our DFT code, with a search for lower electronic states, 2 runs (64 to 68 atoms): 241 to 366 s each on 16 vCPUs (AMD EPYC).", "optB88-vdW single point on a slab in our DFT code, with a search for lower electronic states, 2 runs (64 to 68 atoms): 277 to 281 s each on 16 vCPUs (AMD EPYC, Intel Xeon).", "RPBE single point on a slab in our DFT code, with a search for lower electronic states, 2 runs (64 to 68 atoms): 124 to 292 s each on 16 vCPUs (AMD EPYC, Intel Xeon).", "searches for saddles and their ends with a learned potential, and not DFT (68 atoms): 16 s on one shared H100.", "rev-vdW-DF2 force constants of an adsorbate by finite differences in our DFT code (68 atoms): 602 s on 16 vCPUs (AMD EPYC)."]}